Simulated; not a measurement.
{"formula": "Mg2TaN3", "space_group": "C2/m", "property": "point defect", "of": {"defect": "C on N's site", "site": ["N", "4i", 0.2308, 0, 0.7377]}, "method": {"name": "r²SCAN supercell at one k-point, searched from several starting structures in PBEsol, corrected for its size, and set against HSE06's band edges", "program": "VASP 6.6.1, with our DFT code for the band edges and the permittivity, and pydefect 0.10.1 for the correction", "known_error": "Twenty-four acceptors' levels were 0.26 eV from measured ones on average, and mostly too deep, and localised holes were up to 0.8 eV too deep; formation energies were 0.5 eV off for Schottky and Frenkel pairs, nearly all in halides, and a like calculation of neutral oxygen vacancies was 0.8 eV off."}, "notes": ["Charges from +1 to −1 were calculated, in a supercell of 96 atoms whose images lie 10.7 Å apart. There, at one mean-value k-point, away from Γ, VASP relaxed nine defect structures with PBEsol, and then, with r²SCAN, the best at each charge that the defect held. A relaxation stops, often at its first step in the second functional, once it is predicted to gain under 4 meV more in the first or 8 meV in the second, and that gain is counted. One that runs out of steps may have up to 50 meV left. The size correction (after Kumagai and Oba) uses a static permittivity of 22 to 81 by axis. Of two sites it is on the one that is lowest at a charge of −1, by 0.04 eV in PBEsol. Its other charges were started only there, and on another site its levels may differ.", "N₂ is taken as no richer than at 1000 K and 1 bar, and all else is at 0 K.", "Only the nearest neighbours are listed, so longer bonds may be left out.", "The remaining notes are on the crystal's structure and ground state.", "The gap in r²SCAN is typically 20 to 30% too narrow, by our tests."], "caution": "Some of these results are doubtful; see the notes after them.", "values": {"host_band_gap_eV": 2.13, "stable_charges": [0, -1], "further_charges_may_be_stable": true, "transition_levels": [{"charges": "0/-1", "above_valence_band_eV": 0.21, "below_conduction_band_eV": 1.92}], "formation_energy_with_fermi_level_at_valence_band_top_eV": {"0": 2.39, "-1": 2.61}, "formation_energy_with_fermi_level_in_mid_gap_eV": 1.54, "growth_for_these_energies": {"favours_the_defect": "most", "chemical_potentials_from_elements_at_0_K_eV": {"C": 0.0, "N": -2.09}, "in_equilibrium_with": ["elemental C", "solid Mg₃N₂ from the Materials Project", "solid TaC from the Materials Project"]}, "unpaired_electrons": {"0": 1, "-1": 0}}, "structure": {"cell": {"a": 5.35, "b": 9.251, "c": 5.351, "beta": 109.64}, "sites": [["Mg", "2a", 0, 0, 0], ["Mg", "2d", 0, 0.5, 0.5], ["Mg", "4g", 0, 0.3372, 0], ["Ta", "4h", 0, 0.168, 0.5], ["N", "4i", 0.2308, 0, 0.7377], ["N", "8j", 0.2479, 0.1743, 0.2672]], "relaxed_in": "r²SCAN", "starting_structure": "a guess, made by putting other elements into another crystal's structure, and relaxing or resizing it with learned potentials"}, "ground_state": {"method": "r²SCAN", "program": "our DFT code", "energy_above_hull_meV_per_atom": 0, "magnetic_order": "none"}, "notes_on_the_results": {"notes": ["Aligned by the mean electrostatic potential, HSE06's valence-band top lies 0.52 eV below r²SCAN's, and its conduction-band bottom 0.08 eV above r²SCAN's, whose gap is 1.54 eV with the supercell's settings. These values leave out spin–orbit coupling, which narrows the ground state's gap by 0.03 eV. Unless it is said below, a deep level stays put while those edges move, so its depth changes by that edge's shift.", "At the level (0/−1) the hole is localised on a single C (one with 4 Mg and 2 Ta neighbours), though it is at the point of spreading. Its energy is taken from the orbital that it empties, in the distorted cell with that orbital filled, since r²SCAN would spread it out, and moves with the valence-band top from r²SCAN to HSE06. In our tests holes that spread this far over their neighbours came out 0.2 to 0.3 eV too deep in a cell of the usual size. So this acceptor may really be shallow. It isn't known whether the defect can turn positive, since no starting structure put a second hole into the first one's distortion.", "At a charge of −1, it has 2 Ta at 2.04 Å and 4 Mg at 2.19 to 2.25 Å, where N had 2 Ta at 2.12 Å and 4 Mg at 2.16 to 2.23 Å. At a charge of 0 the defect has the localised hole. 28% of its orbital is on one C, with 16% in all on two N nearby. The C's 2 bonds to Ta, of 2.04 Å, lengthen by 0.08 Å, and its 4 bonds to Mg, of 2.19 to 2.25 Å, change by between −0.01 and +0.03 Å.", "The following capture's numbers are only for information, and aren't settled, since the carrier is loosely trapped, and in GaN such a one's emission came out 0.8 eV too low. At a charge of 0 the defect can capture an electron from the conduction-band bottom, which frees 1.92 eV. The atoms then move, by 2.1 amu^½ Å in mass-weighted distance, and give 0.57 eV to phonons, so the emission peaks at 1.35 eV. Of that relaxation, 0.24 eV is the correction for the cell's size, mostly for the ions' polarisation beyond it. The motion and its forces are only those within the cell. By the forces that set off that motion, the phonons' mean energy is 57 meV, and so the Huang–Rhys factor is 9.9. That makes the band 0.42 eV wide at half its height in the cold, and 0.47 eV at 300 K. The two states' parabolas cross 0.81 eV up, which is the classical barrier to capture without light. Any error in HSE06's gap passes into these energies."]}, "run_times": {"this_property": ["Our DFT code, r²SCAN single point (12 atoms, 84 k-points): 6 s on 4 vCPUs (AMD EPYC).", "Our DFT code, HSE06 single point with band energies (12 atoms, 84 k-points, bands at 2 k-points): 51 s on 16 vCPUs (AMD EPYC).", "Our DFT code, r²SCAN single point with band energies (12 atoms, 180 k-points, bands at 4 k-points): 6 s on 4 vCPUs (AMD EPYC).", "Our DFT code, r²SCAN DFPT Γ-point phonons, permittivity and Born charges with their ground state (12 atoms, 5×5×5 k-mesh, further k-points of its own for the field's response): 26 s on 16 vCPUs (AMD EPYC).", "pydefect, finite-size charge corrections, 14 runs: 2 to 5 s each on 4 vCPUs, summing to 46 s.", "Its runs, timed or not, include those on the perfect crystal, and any on an element, but not those behind its hull of competing phases."]}}